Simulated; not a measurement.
{"formula": "Nb9O21(PO4)", "space_group": "I-4", "property": "orbital make-up of the electronic states", "method": {"name": "r²SCAN, with Löwdin's projections of the states", "program": "our DFT code", "known_error": "In our tests on 61 crystals, our DFT code and VASP agreed within 0.05 eV on a centre and 1 point on a share nine times in ten, but another choice of orbitals often changes a share by 10 to 60% of itself, and typically moves a centre by 0.1 eV, or by 0.3 for an early metal's d and 0.7 for a metal's p."}, "notes": ["Our DFT code projects the states on free atoms' orbitals, made orthogonal by Löwdin's method, and our own script averages over energy, so counts and shares are approximate.", "A shell's centre is the mean energy of the middle 80% of its filled states, over all its element's atoms, and its marks are the means around their 10% and 90% points. Its count includes its share of the bonds, so a formally empty shell has one too.", "What a shell has below the lowest energy that is counted, as in the 2s bands of N, O and F, is left out, so its count can be short.", "Energies are from the valence-band top, and states are counted down to −12 eV. A shell may have gaps between its marks, so its centre is a mean and needn't be a level. Weight in a distant band can pull a mark far out, and the centre too.", "The shares of the highest filled and the lowest empty state are means over any states that are degenerate with them. Those within 0.3 eV can differ, since a flatter band nearby can outweigh that state.", "The rest of the states lies in shells that aren't named, such as most elements' outer s, or in no orbital, as between the atoms. Most metals' empty p shells aren't projected on, so their neighbours' counts and shares take in part of that weight.", "The remaining notes are on the crystal's structure and ground state.", "The gap in r²SCAN is typically 20 to 30% too narrow, by our tests."], "values": {"filled_shells": {"Nb 4d": {"electrons_per_atom": 2.5, "centre_eV": -3.74, "lower_mark_eV": -5.4, "upper_mark_eV": -1.9}, "P 3p": {"electrons_per_atom": 1.0, "centre_eV": -5.31, "lower_mark_eV": -6.1, "upper_mark_eV": -2.4}, "O 2p": {"electrons_per_atom": 4.8, "centre_eV": -2.48, "lower_mark_eV": -5.0, "upper_mark_eV": -0.6}}, "shares_within_0.3_eV_of_the_valence_band_top_percent": {"O 2p": 98, "Nb 4d": 1, "the rest": 1}, "shares_within_0.3_eV_of_the_conduction_band_bottom_percent": {"Nb 4d": 91, "O 2p": 7, "the rest": 1}, "shares_of_the_highest_filled_state_percent": {"O 2p": 99, "the rest": 1}, "shares_of_the_lowest_empty_state_percent": {"Nb 4d": 92, "O 2p": 7, "the rest": 1}}, "structure": {"cell": {"a": 15.671, "c": 3.823}, "sites": [["Nb", "2a", 0, 0, 0], ["Nb", "8g", 0.1093, 0.2181, -0.0068], ["Nb", "8g", 0.1131, 0.6709, -0.0036], ["P", "2c", 0, 0.5, 0.25], ["O", "2b", 0, 0, 0.5], ["O", "8g", 0.0106, 0.7198, -0.0097], ["O", "8g", 0.0508, 0.4352, 0.469], ["O", "8g", 0.053, 0.116, -0.0023], ["O", "8g", 0.1128, 0.252, 0.4912], ["O", "8g", 0.1554, 0.3553, -0.0095], ["O", "8g", 0.1753, 0.7799, 0.0175]], "relaxed_in": "r²SCAN", "starting_structure": "a measured one from the Crystallography Open Database"}, "ground_state": {"method": "r²SCAN", "program": "our DFT code", "energy_above_hull_meV_per_atom": 0, "magnetic_order": "none"}, "run_times": {"this_property": ["Our DFT code, r²SCAN single point with density of states (35 atoms, 7×7×7 k-mesh, 15×15×15 k-mesh for the density of states): 17 min on 16 vCPUs (AMD EPYC)."]}}